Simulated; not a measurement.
{"formula": "LaYFe2Si4", "space_group": "Pm", "property": "orbital make-up of the electronic states", "method": {"name": "r²SCAN, with Löwdin's projections of the states", "program": "our DFT code", "known_error": "In our tests on 61 crystals, our DFT code and VASP agreed within 0.05 eV on a centre and 1 point on a share nine times in ten, but another choice of orbitals often changes a share by 10 to 60% of itself, and typically moves a centre by 0.1 eV, or by 0.3 for an early metal's d and 0.7 for a metal's p."}, "notes": ["Our DFT code projects the states on free atoms' orbitals, made orthogonal by Löwdin's method, and our own script averages over energy, so counts and shares are approximate.", "A shell's centre is the mean energy of the middle 80% of its filled states, over all its element's atoms, and its marks are the means around their 10% and 90% points. Its count includes its share of the bonds, so a formally empty shell has one too.", "Energies are from the Fermi level, and states are counted down to −12 eV, or −17 for La 5d, Y 4d and Si 3p. A shell may have gaps between its marks, so its centre is a mean and needn't be a level. Weight in a distant band can pull a mark far out, and the centre too.", "Densities of states are of both spins, and are converged to about 5%, except beside narrow peaks and in dips. Those at the Fermi level are averaged over about 0.1 eV, so beside a steep edge they take in its tail.", "The rest of the states lies in shells that aren't named, such as most elements' outer s, or in no orbital, as between the atoms. Most metals' empty p shells aren't projected on, so their neighbours' counts and shares take in part of that weight.", "The d shells of La and Y are wide enough to take in part of the neighbours' states, so their weight in the filled states and at the Fermi level can be too high.", "The f shell of La is empty in the free atom, so its count is mixed in from other states, and its weight in the filled states and at the Fermi level depends much on the projection.", "The remaining notes are on the crystal's structure and ground state.", "r²SCAN puts the magnetic metals Cr, Fe and Co too low in energy beside many of their compounds, so one that has been made can seem unstable, most of all where that element is among its competing phases.", "r²SCAN can give a metal moments that are too large, or that the real one lacks, and can choose the wrong order."], "caution": "The crystal's structure or ground state is in some doubt; see the notes after the results.", "structure": {"cell": {"a": 4.348, "b": 4.032, "c": 8.179, "beta": 103.8}, "sites": [["La", "1a", 0, 0, 0], ["Y", "1b", 0.2153, 0.5, 0.4158], ["Fe", "1a", 0.7187, 0, 0.5887], ["Fe", "1b", 0.4843, 0.5, 0.8169], ["Si", "1a", 0.2789, 0, 0.6953], ["Si", "1a", 0.6506, 0, 0.3046], ["Si", "1b", 0.566, 0.5, 0.1175], ["Si", "1b", 0.9221, 0.5, 0.7032]], "relaxed_in": "r²SCAN", "starting_structure": "a calculated one from the Open Quantum Materials Database"}, "values": {"filled_shells": {"La 5d": {"electrons_per_atom": 2.5, "centre_eV": -2.76, "lower_mark_eV": -8.1, "upper_mark_eV": -0.5}, "La 4f": {"electrons_per_atom": 0.2, "centre_eV": -1.87, "lower_mark_eV": -5.6, "upper_mark_eV": -0.3}, "Y 4d": {"electrons_per_atom": 2.2, "centre_eV": -2.69, "lower_mark_eV": -8.1, "upper_mark_eV": -0.4}, "Fe 3d": {"electrons_per_atom": 7.0, "centre_eV": -1.98, "lower_mark_eV": -4.0, "upper_mark_eV": -0.5}, "Si 3p": {"electrons_per_atom": 2.9, "centre_eV": -3.46, "lower_mark_eV": -7.6, "upper_mark_eV": -1.2}}, "states_at_the_fermi_level_per_eV_per_atom": 0.39, "mean_states_per_eV_per_atom_in_ranges_from_the_fermi_level": {"−1.5 to 0 eV": 0.76, "−0.3 to 0 eV": 0.46, "0 to 0.3 eV": 0.37, "0 to 1.5 eV": 0.47}, "shares_at_the_fermi_level_percent": {"Fe 3d": 44, "Si 3p": 19, "Y 4d": 13, "La 5d": 13, "La 4f": 2, "the rest": 9}, "states_at_the_fermi_level_per_eV_per_atom_of_its_element": {"La 5d": 0.39, "La 4f": 0.07, "Y 4d": 0.39, "Fe 3d": 0.68, "Si 3p": 0.15}}, "ground_state": {"method": "r²SCAN", "program": "our DFT code", "energy_above_hull_meV_per_atom": 37, "magnetic_order": "antiferromagnetic"}, "notes_on_the_results": {"notes": ["Within 1.5 eV of the Fermi level the density of states, per eV and atom and averaged over about 0.1 eV, is highest (0.93) at −0.55 eV. Within 1.5 eV of the Fermi level it is lowest (0.35) at +0.20 eV.", "The remaining notes are on the crystal's structure and ground state.", "In its magnetic order, a distortion strains the crystal by up to 0.3% and shifts atoms by up to 0.04 Å, which is averaged out in the structure that is given."]}, "run_times": {"this_property": ["Our DFT code, r²SCAN single point with density of states (16 atoms, 225 k-points, 1,152-point k-mesh for the density of states, spin-polarised): 14 min on 16 vCPUs (AMD EPYC)."]}}